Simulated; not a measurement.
{"formula": "Co2(TeO3)Cl2", "space_group": "P2_1/m", "property": "lattice thermal conductivity", "of": {"temperature_K": 600}, "method": {"name": "the phonons' Boltzmann equation with three-phonon, four-phonon and isotope scattering but none by spins, and wave-like tunnelling between branches, on forces from r²SCAN+U+rVV10", "program": "The DFT code, phono3py 4.13 and FourPhonon 1.3, with our own scripts for the force constants", "known_error": "Our test against measurement left out runs that failed such a check."}, "notes": ["The crystal is taken as perfectly ordered, and any mixing of its elements on one kind of site, as in a solid solution, would usually lower the conductivity, and greatly if their masses differ widely.", "An element's sites are numbered in the order in which the structure lists them.", "Wavevectors q are in the reciprocal axes of the conventional cell.", "The values leave out spin–orbit coupling.", "The remaining notes are on the crystal's structure and ground state.", "In our tests on oxides, the gap in r²SCAN with a U missed measured ones by 0.5 eV on average, and was about as often too wide as too narrow.", "r²SCAN+U+rVV10 can choose the wrong magnetic order, or give one to a crystal that really has none."], "caution": "Some of these results are doubtful; see the notes after them.", "structure": {"cell": {"a": 5.077, "b": 6.697, "c": 8.075, "beta": 106.44}, "sites": [["Co", "2a", 0, 0, 0], ["Co", "2e", 0.2557, 0.25, 0.7932], ["Te", "2e", 0.6023, 0.25, 0.2555], ["Cl", "2e", 0.1594, 0.25, 0.4924], ["Cl", "2e", 0.7441, 0.25, 0.7868], ["O", "2e", 0.2575, 0.25, 0.0705], ["O", "4f", 0.2442, 0.5408, 0.8409]], "relaxed_in": "r²SCAN+U+rVV10 (U = 2.3 eV on Co)", "starting_structure": "a calculated one from the Materials Project"}, "values": {"conductivity_W_per_m_K": null}, "ground_state": {"method": "r²SCAN+U+rVV10", "program": "dft", "energy_above_hull_meV_per_atom": 0, "magnetic_order": "antiferromagnetic"}, "notes_on_the_results": {"notes": ["The conductivity isn't settled, since much of the heat would pass by tunnelling between modes, which this method overestimates in a crystal of weakly bound layers, chains or molecules.", "The solution itself came to 1.46 W/(m K), as a mean over directions. That and the figures below may be far off, and count as no values. The force constants were fitted to the forces in 46 randomly displaced supercells, with Born charges found by perturbation theory with PBEsol+U, on the crystal as relaxed in that, with a U of 3.32 eV on Co.", "By direction, the solution came to 1.76 W/(m K) along a, 1.85 along b and 0.82 along c, and its principal values are 0.77, 1.76 and 1.85. The lowest lies 4° from the normal to a and b. The lowest isn't settled, since much of it is tunnelling between modes, which this method overestimates across weakly bound layers or chains.", "The forces are those of the antiferromagnetic state that was calculated, at 0 K. Its spins or orbitals then have less symmetry than the crystal, so the fit averages the force constants over their domains, and misses the harmonic forces by 0.4%. Heat that the spins carry is left out, and so is their scattering of phonons. That scattering would lower the lattice's part, above all where the spins are disordered. In our test at 300 K, MnF₂, MnO and MnTe, and NiO and Fe₂O₃ with a U, came out at 0.7 to 1.4 times their measured conductivities, but Cr₂O₃ at 3.4 times.", "The heat capacity is 2.39 MJ/(m³ K). In displacements as large as classical thermal motion's, the cubic forces are 24% of the harmonic ones. The strongest bonds set that figure, which says little of a loosely held atom. Over all the modes, most of which carry little heat, the phonons' widths are on average 6.6% of their frequencies. Four-phonon collisions make 19% of the scattering of those that carry the heat.", "Half of the heat is carried by phonons below 42 cm⁻¹, and nine tenths below 180, in a spectrum that reaches 781 and whose widest gap runs from 637 to 692. Half is carried by free paths of over 9.9 nm, in modes that hold 0.85% of the heat capacity. Half is carried by phonons that are faster than 2.3 km/s, and half by those that live longer than 3.8 ps. These medians follow whichever modes still carry the heat, so more scattering can raise them.", "By frequency, in steps of 50 cm⁻¹ from zero, the shares of the heat are 58, 20, 9, 5, 2 and 1%, with 5% above 300. By branch, counted from the lowest at each wavevector, the first 6 carry 29, 28, 13, 4, 2 and 1%, and the other 42 together 22%.", "These are the 8 modes with the largest shares of the heat on this mesh of 441 wavevectors, each with its number of equivalent wavevectors, its frequency, speed and lifetime, and their joint share: branch 2 at q = (0, 0, 1/7), ×2, 17 cm⁻¹, 3.2 km/s, 30 ps, 3.1%; branch 1 at q = (0, 1/7, 0), ×2, 12 cm⁻¹, 1.9 km/s, 65 ps, 2.9%; branch 2 at q = (0, 1/7, 0), ×2, 18 cm⁻¹, 2.5 km/s, 34 ps, 2.8%; branch 1 at q = (1/9, 0, 0), ×2, 19 cm⁻¹, 2.5 km/s, 32 ps, 2.6%; branch 2 at q = (1/9, 0, −1/7), ×2, 21 cm⁻¹, 2.4 km/s, 31 ps, 2.2%; branch 2 at q = (0, 1/7, 1/7), ×4, 26 cm⁻¹, 3.0 km/s, 11 ps, 2.0%; branch 3 at q = (1/9, 0, 0), ×2, 38 cm⁻¹, 4.9 km/s, 6.0 ps, 1.8%; branch 1 at q = (1/9, 1/7, 0), ×4, 24 cm⁻¹, 2.5 km/s, 13 ps, 1.7%. The modes nearest Γ also stand for the longer waves that the mesh misses, so their shares, and those of the lowest frequencies, depend on the mesh. The four-phonon rates are sampled at random, so the lifetime and share of a mode that is scattered mostly that way can be far off.", "It would be 22% higher without four-phonon scattering, the same with one isotope of each element, and the same by relaxation times, which treat every collision as resisting the flow. Tunnelling between modes gives 25% of it, or 0.36 W/(m K), which is left out of the shares of the heat above. Our own correction for the longest sound waves, which phono3py's mesh samples poorly, gives 11% of the conductivity. In grains of 100 nm, whose walls scatter every phonon, it is 1.27 W/(m K), or 87% as much. That includes 0.36 W/(m K) of tunnelling, which was calculated again with the walls' scattering added to the modes' widths. Of the heat in those grains, tunnelling aside, half is carried below 50 cm⁻¹ and nine tenths below 200, and the lowest three branches carry 65%. Tunnelling isn't calculated again for the mean values without four-phonon scattering and with one isotope of each element, but is held at 0.36 W/(m K).", "By the fitted force constants, the lowest optical mode at Γ is 54 cm⁻¹, moving the atoms mostly along b, with 86% of its kinetic energy on Cl (86% on Cl1); and the lowest mode of the waves that double the cell, at q = (0, 0, 1/2), is 20 cm⁻¹, moving the atoms mostly along b, with 42% of its kinetic energy on Te, 34% on Co (19% on Co1 and 15% on Co2), 14% on O and 11% on Cl (11% on Cl2). Under 40 cm⁻¹ the fit can be off by tens of cm⁻¹, and can hide a weak instability. A mode can be low because its atoms are heavy, so these shares needn't show which atom is held most loosely.", "At 600 K its phonons are strongly damped. Heat then also shifts their frequencies, which is left out, and can change the value by a third or more.", "A separate calculation of its harmonic spectrum, by frozen waves, found no imaginary mode at its own wavevectors."]}, "run_times": {"this_property": ["Drawing of randomly displaced supercells: 3 s on 4 vCPUs (AMD EPYC).", "r²SCAN+U+rVV10 single point, 50 runs (spin-polarised): from 57 s (96 atoms, 2 k-points) to 7.1 min (160 atoms, 6 k-points) on 16 vCPUs, summing to 1.9 h.", "PBEsol+U single point, 2 runs (32 atoms, 24 k-points, spin-polarised): 15 to 18 s each on 16 vCPUs.", "PBEsol+U search for the lowest filling of the orbitals (32 atoms, 8 k-points, spin-polarised, light settings): 1.9 min on 16 vCPUs (AMD EPYC).", "PBEsol+U relaxation, 2 runs (32 atoms, spin-polarised): 33 s (24 k-points, 8 steps) and 40 s (72 k-points, 2 steps) on 16 vCPUs (AMD EPYC).", "PBEsol+U single point with band energies, 4 runs (32 atoms, 72 k-points, spin-polarised): from 34 s (bands at 17 k-points) to 64 s (bands at 98 k-points) on 16 vCPUs (AMD EPYC), summing to 3.4 min.", "PBEsol+U DFPT permittivity and Born charges with their ground state (32 atoms, 36 k-points, 96-point k-mesh for the field's response in a reduced basis, spin-polarised): 11 min on 32 vCPUs (AMD EPYC).", "phono3py and FourPhonon, phonon Boltzmann transport with three-phonon scattering and randomly sampled four-phonon processes, after a fit of force constants to given forces (16 atoms, 441 three-phonon q-points): 4.4 min on 16 vCPUs (AMD EPYC).", "Together these used 39 vCPU-hours."]}}